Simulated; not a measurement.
{"formula": "CoTa3S6", "space_group": "P6_322", "property": "altermagnetism and spin splitting", "method": {"name": "r²SCAN", "program": "dft", "known_error": "Its classing of a given order agreed with a second analysis for all 137 antiferromagnets in our tests, so it is as sure as the calculated order and structure."}, "notes": ["The values leave out spin–orbit coupling.", "The remaining notes are on the crystal's structure and ground state.", "Without a U, r²SCAN can turn an insulating sulfide or selenide with moments into a metal, as r²SCAN did GaV₄S₈ in our tests, though most such metals had no gap in HSE06 either.", "r²SCAN can give a metal moments that are too large, or that the real one lacks, and can choose the wrong order."], "caution": "The crystal's structure or ground state is in some doubt; see the notes after the results.", "values": {"is_altermagnet": false, "largest_spin_moment_within_a_sphere_μB": 2.08, "best_other_order_less_best_altermagnet_meV_per_magnetic_atom": -15}, "structure": {"cell": {"a": 5.771, "c": 12.031}, "sites": [["Co", "2c", "1/3", "2/3", 0.25], ["Ta", "2a", 0, 0, 0], ["Ta", "4f", "1/3", "2/3", 0.5016], ["S", "12i", 0.0004, 0.3326, 0.1294]], "relaxed_in": "r²SCAN", "starting_structure": "a calculated one from the Materials Project"}, "ground_state": {"method": "r²SCAN", "program": "dft", "energy_above_hull_meV_per_atom": 0, "magnetic_order": "antiferromagnetic", "kind_of_order_is_decided_in_this_method": false}, "notes_on_the_results": {"notes": ["In the calculated order, spins are opposed in 2/3 of the Co–Co pairs at 5.77 Å and in 2/3 at 6.88 Å. The real crystal's pattern can be another.", "It isn't an altermagnet, since a translation takes one spin's atoms to the other's, which makes the two spins' bands the same at every k-point. Of the orders that were searched, the best altermagnet lies 15 meV per Co higher. That compares the best order of each sort on the structure and k-points of the search's rougher runs, and so leaves out what each gains by relaxing.", "The remaining notes are on the crystal's structure and ground state.", "The magnetic order is undecided, since the lowest states are too close to rank with confidence.", "In its magnetic order, a distortion shifts atoms by up to 0.01 Å, which is averaged out in the structure that is given."]}}